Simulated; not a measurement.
{"material": "amorphous Pr₀.₆La₀.₄O₁.₀₉N₀.₂₇ on 4H-SiC", "family": "amorphous insulators on GaN and silicon carbide", "design": {"channel": "4H-SiC", "host": "Pr", "guest": "La", "share": 0.4, "nitrogen": 0.2}, "what": "one cell of amorphous Pr₀.₆La₀.₄O₁.₀₉N₀.₂₇", "formula": "La15Pr23N10O42", "method": "Quenched from the melt with the learned potential PET-MAD, which also gave the vibrations, and relaxed with its cell in r²SCAN (our DFT code). The gap with vibrations is from one snapshot, so its difference from the gap at rest is noisy. A gap is at Γ. It passes over one filled level for every 20 anions, and up to as many empty ones that are spread over fewer than ten atoms. The optical permittivity is from r²SCAN in VASP.", "check_against_measurements": {"summary": "Barriers for holes were compared with 18 photoemission values from three groups, mostly of simple oxides on GaN. A change of insulator within one group's values was 0.63 eV off, against 1.03 eV for predicting no change, but among the metal oxides alone it was hardly better than predicting no change. Barriers for electrons failed the same check (1.6 eV off, no better than no change), and oxynitrides, the interface's own dipole and the other properties are unchecked.", "properties": {"barrier for holes": {"bar": "missed, with an error in a change of 0.63 eV, where 0.5 was allowed and predicting no change gives 1.03", "least_change_taken_as_resolved": "0.65 eV"}}, "failed": {"barrier for electrons": "an error in a change of 1.63 eV, against a bar of 0.50 and 1.60 for predicting no change"}}, "known_limit": "Against 12 measured cases on GaN and SiC, ten of this method's conduction edges were within about 0.8 eV, as often high as low. MgO's was about 3 eV too low, and that of an oxide of Al and Ti 1.5 eV too high. So a change in the barrier for electrons between insulators was no better than predicting none. Where our DFT code holds a lanthanide's 4f shell in the core, it uses pslibrary's PAW files with an added f projector. That projector was set by agreement with VASP, so a repeat in VASP isn't wholly independent.", "caveats": ["The learned potential treated Pr as La. DFT has Pr with its 4f shell in the core, so the edges leave out any 4f levels.", "By our own rule, a cell is partly crystallised if its cations' strongest Bragg peak is over half a perfect crystal's. Glassy ones have 0.15 to 0.4 of it, and some lie between.", "The hybrid's gaps of these glasses can miss those of real films by about 2 eV either way. Silica's is 9.9 eV against a measured 8.9 (Afanas'ev and Stesmans, 2000), and MgO's barriers on GaN are 2.3 eV for holes and 0.1 for electrons, against a measured 1.2 and 2.8 (Supardan and colleagues, 2019)."], "quench_ps": 13.8, "partly_crystallised": true, "density_g_cm3": 5.904, "optical_permittivity_zz": 4.753, "gap_ev": {"r2scan": 2.169, "hse06": 2.857, "dielectric_dependent_pbe0": 3.303, "dielectric_dependent_pbe0_with_vibrations": 3.101}, "cations": {"La": {"anions_around": 5.6, "median_bond_angstrom": 2.435}, "Pr": {"anions_around": 5.522, "median_bond_angstrom": 2.428}}, "largest_force_left_ev_angstrom": 0.141, "structure_from_learned_potential": {"lattice_angstrom": [[12.038, 0.0, 0.0], [0.0, 12.038, 0.0], [0.0, 0.0, 12.038]], "sites_fractional": [["Pr", 0.4362, 0.7688, 0.8656], ["La", 0.5427, 0.1304, 0.4193], ["Pr", 0.1159, 0.0346, 0.5018], ["O", 0.5105, 0.9204, 0.0344], ["O", 0.6963, 0.9934, 0.345], ["O", 0.7328, 0.4859, 0.2708], ["N", 0.1174, 0.1835, 0.3546], ["N", 0.9185, 0.0853, 0.585], ["La", 0.2152, 0.3149, 0.9332], ["O", 0.5824, 0.1975, 0.2252], ["Pr", 0.6486, 0.6673, 0.6654], ["O", 0.3491, 0.464, 0.5671], ["O", 0.2766, 0.9435, 0.5925], ["N", 0.076, 0.8686, 0.8808], ["Pr", 0.41, 0.308, 0.1808], ["N", 0.5643, 0.4111, 0.0673], ["O", 0.443, 0.9609, 0.2836], ["O", 0.255, 0.681, 0.8458], ["N", 0.877, 0.2872, 0.3165], ["La", 0.7039, 0.8029, 0.3916], ["O", 0.7964, 0.0183, 0.8016], ["O", 0.3709, 0.1857, 0.3359], ["La", 0.4047, 0.8005, 0.1584], ["Pr", 0.0266, 0.3533, 0.4134], ["La", 0.2555, 0.0524, 0.2468], ["O", 0.6065, 0.4995, 0.5401], ["O", 0.0886, 0.1653, 0.8725], ["La", 0.9159, 0.5733, 0.2484], ["O", 0.6941, 0.1138, 0.0177], ["La", 0.7391, 0.173, 0.6817], ["N", 0.8849, 0.3113, 0.0347], ["Pr", 0.6079, 0.018, 0.1698], ["N", 0.2814, 0.4205, 0.0773], ["La", 0.2439, 0.5317, 0.7172], ["O", 0.2104, 0.1812, 0.6101], ["O", 0.8749, 0.2452, 0.7934], ["La", 0.3854, 0.0811, 0.6823], ["O", 0.7851, 0.7761, 0.5661], ["O", 0.9041, 0.3842, 0.5674], ["Pr", 0.6466, 0.6199, 0.1487], ["O", 0.2425, 0.1729, 0.0869], ["La", 0.4212, 0.5182, 0.9715], ["O", 0.9494, 0.9222, 0.3626], ["O", 0.9831, 0.061, 0.1157], ["N", 0.0703, 0.4358, 0.763], ["Pr", 0.1836, 0.8267, 0.723], ["Pr", 0.4543, 0.5776, 0.4265], ["O", 0.7052, 0.2151, 0.492], ["O", 0.8094, 0.5734, 0.7471], ["O", 0.3001, 0.6591, 0.0855], ["Pr", 0.1918, 0.0141, 0.9508], ["Pr", 0.501, 0.4003, 0.6807], ["O", 0.5652, 0.1157, 0.7814], ["Pr", 0.8899, 0.9077, 0.6672], ["Pr", 0.9605, 0.5615, 0.6323], ["Pr", 0.8443, 0.4149, 0.8615], ["N", 0.3929, 0.3421, 0.8506], ["Pr", 0.8936, 0.1244, 0.9497], ["O", 0.3613, 0.4312, 0.3204], ["O", 0.6669, 0.3413, 0.7895], ["O", 0.33, 0.9402, 0.826], ["O", 0.2058, 0.9132, 0.3728], ["Pr", 0.8583, 0.1004, 0.3979], ["La", 0.2262, 0.5411, 0.2213], ["Pr", 0.1412, 0.7303, 0.004], ["N", 0.7991, 0.7394, 0.2224], ["La", 0.5621, 0.2601, 0.925], ["O", 0.1432, 0.6519, 0.6119], ["La", 0.9521, 0.873, 0.1914], ["La", 0.0408, 0.2469, 0.6973], ["O", 0.0516, 0.8603, 0.5818], ["O", 0.5951, 0.8139, 0.7763], ["Pr", 0.7479, 0.3977, 0.451], ["O", 0.2293, 0.8906, 0.0972], ["O", 0.5381, 0.7369, 0.5086], ["O", 0.058, 0.7006, 0.1949], ["O", 0.5406, 0.701, 0.277], ["O", 0.2942, 0.6839, 0.3763], ["Pr", 0.2958, 0.2968, 0.4696], ["O", 0.4723, 0.5869, 0.7712], ["O", 0.0663, 0.4355, 0.2418], ["O", 0.4522, 0.2397, 0.5655], ["Pr", 0.7334, 0.314, 0.1618], ["Pr", 0.6305, 0.9691, 0.8794], ["La", 0.3923, 0.8664, 0.458], ["O", 0.9774, 0.5818, 0.4272], ["Pr", 0.1103, 0.7437, 0.4303], ["O", 0.5185, 0.6877, 0.0231], ["O", 0.4954, 0.0017, 0.5461], ["Pr", 0.0397, 0.247, 0.1661]]}, "structure_after_r2scan": {"lattice_angstrom": [[11.727, -0.104, -0.378], [-0.104, 12.143, 0.036], [-0.378, 0.036, 12.133]], "sites_fractional": [["Pr", 0.4472, 0.7643, 0.8625], ["La", 0.5526, 0.1259, 0.4216], ["Pr", 0.1253, 0.0419, 0.4886], ["O", 0.5186, 0.9021, 0.0274], ["O", 0.69, 0.9942, 0.3691], ["O", 0.7261, 0.4823, 0.2735], ["N", 0.1288, 0.2045, 0.3558], ["N", 0.9494, 0.0935, 0.5806], ["La", 0.2085, 0.3024, 0.9349], ["O", 0.6018, 0.1784, 0.1991], ["Pr", 0.6527, 0.6708, 0.674], ["O", 0.3283, 0.4522, 0.5717], ["O", 0.2888, 0.9457, 0.5702], ["N", 0.0756, 0.8751, 0.8304], ["Pr", 0.4116, 0.2957, 0.1848], ["N", 0.5344, 0.4121, 0.0793], ["O", 0.4423, 0.9402, 0.2648], ["O", 0.2557, 0.6795, 0.836], ["N", 0.875, 0.2915, 0.3157], ["La", 0.7633, 0.8134, 0.412], ["O", 0.8078, 0.0284, 0.8058], ["O", 0.3779, 0.1674, 0.3337], ["La", 0.3853, 0.7969, 0.1382], ["Pr", 0.023, 0.3649, 0.4183], ["La", 0.246, 0.0556, 0.2244], ["O", 0.6042, 0.5005, 0.5528], ["O", 0.0937, 0.1511, 0.8626], ["La", 0.8907, 0.6115, 0.236], ["O", 0.7889, 0.0033, 0.0627], ["La", 0.712, 0.1719, 0.6977], ["N", 0.8848, 0.3074, 0.0361], ["Pr", 0.6211, 0.9865, 0.1812], ["N", 0.2317, 0.3781, 0.113], ["La", 0.2276, 0.5262, 0.716], ["O", 0.2182, 0.1775, 0.6091], ["O", 0.876, 0.2476, 0.7835], ["La", 0.397, 0.0741, 0.6773], ["O", 0.8154, 0.7718, 0.6086], ["O", 0.9018, 0.4287, 0.5473], ["Pr", 0.5953, 0.6033, 0.1855], ["O", 0.3252, 0.156, 0.0422], ["La", 0.3969, 0.5156, 0.9712], ["O", 0.9255, 0.9389, 0.3429], ["O", 0.0554, 0.0913, 0.1065], ["N", 0.0776, 0.4187, 0.7999], ["Pr", 0.2013, 0.819, 0.6972], ["Pr", 0.4371, 0.5771, 0.4541], ["O", 0.713, 0.219, 0.5007], ["O", 0.8093, 0.569, 0.7523], ["O", 0.2634, 0.6415, 0.0722], ["Pr", 0.2143, 0.0075, 0.9267], ["Pr", 0.4993, 0.4047, 0.6916], ["O", 0.5652, 0.0988, 0.8169], ["Pr", 0.9227, 0.9246, 0.6919], ["Pr", 0.9294, 0.6107, 0.6115], ["Pr", 0.8783, 0.4174, 0.8561], ["N", 0.3844, 0.3501, 0.8503], ["Pr", 0.9149, 0.1317, 0.9504], ["O", 0.3785, 0.4211, 0.333], ["O", 0.6463, 0.3216, 0.8006], ["O", 0.3391, 0.9285, 0.8102], ["O", 0.1802, 0.9203, 0.3341], ["Pr", 0.854, 0.1125, 0.4058], ["La", 0.2402, 0.5298, 0.2231], ["Pr", 0.1165, 0.7331, 0.9745], ["N", 0.7409, 0.7426, 0.2331], ["La", 0.5294, 0.2516, 0.9354], ["O", 0.1194, 0.6461, 0.6121], ["La", 0.9531, 0.9165, 0.1674], ["La", 0.0447, 0.2375, 0.6924], ["O", 0.0569, 0.8667, 0.563], ["O", 0.6157, 0.8077, 0.7942], ["Pr", 0.7334, 0.401, 0.4523], ["O", 0.214, 0.8819, 0.0679], ["O", 0.5665, 0.7368, 0.4969], ["O", 0.0017, 0.7329, 0.1325], ["O", 0.4332, 0.6528, 0.2696], ["O", 0.2984, 0.7107, 0.4686], ["Pr", 0.3062, 0.2863, 0.4662], ["O", 0.4742, 0.5914, 0.7647], ["O", 0.0583, 0.4798, 0.2761], ["O", 0.4728, 0.237, 0.5752], ["Pr", 0.7353, 0.3201, 0.1629], ["Pr", 0.6613, 0.9535, 0.9016], ["La", 0.4206, 0.8649, 0.4512], ["O", 0.9258, 0.6679, 0.4141], ["Pr", 0.1093, 0.7602, 0.4261], ["O", 0.4975, 0.6709, 0.0254], ["O", 0.5206, 0.0046, 0.5593], ["Pr", 0.0468, 0.2818, 0.1755]]}, "run_times": ["r²SCAN and HSE06 on the channel's crystal in our DFT code (8 atoms): 8 s on 16 vCPUs (Intel Xeon).", "melt, quench and vibrations of the glass with PET-MAD, 6 runs (90 atoms): 618 to 2,422 s each on 4 vCPUs (AMD EPYC, Intel Xeon).", "r²SCAN relaxation of the glass in our DFT code, 6 runs (90 atoms): 426 to 1,039 s each on 16 vCPUs (Intel Xeon).", "levels of the glass in our DFT code, once with HSE06 and twice with dielectric-dependent PBE0, 6 runs (90 atoms): 264 to 1,221 s each on 16 vCPUs (AMD EPYC, Intel Xeon).", "melt and quench of the insulator on the channel with PET-MAD, 10 runs (266 atoms): 526 to 1,478 s each on 16 vCPUs (AMD EPYC, Intel Xeon).", "r²SCAN relaxation of the stack in our DFT code, 10 runs (362 atoms): 321 to 857 s each on 16 vCPUs (AMD EPYC, Intel Xeon)."]}